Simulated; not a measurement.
{"material": "amorphous Al₀.₉Sn₀.₁O₁.₅₅ on GaN", "family": "amorphous insulators on GaN and silicon carbide", "design": {"channel": "GaN", "host": "Al", "guest": "Sn", "share": 0.1, "nitrogen": 0}, "what": "one cell of amorphous Al₀.₉Sn₀.₁O₁.₅₅", "formula": "Al44Sn5O76", "method": "Quenched from the melt with the learned potential PET-MAD, which also gave the vibrations, and relaxed with its cell in r²SCAN (our DFT code). The gap with vibrations is from one snapshot, so its difference from the gap at rest is noisy. A gap is at Γ. It passes over one filled level for every 20 anions, and up to as many empty ones that are spread over fewer than ten atoms. Our DFT code is version 0.2.0, and VASP is version 6.6.1, in our patched build r10. PET-MAD gives forces in two ways, as the gradient of its energy and by a quicker direct prediction, which needn't agree with it. This cell was quenched with the gradient, and the glasses in the method's own check against measurements with the direct forces. The optical permittivity is from r²SCAN in VASP.", "check_against_measurements": {"summary": "Barriers for holes were compared with 18 photoemission values from three groups, mostly of simple oxides on GaN. A change of insulator within one group's values was 0.63 eV off, against 1.03 eV for predicting no change, but among the metal oxides alone it was hardly better than predicting no change. Barriers for electrons failed the same check (1.6 eV off, no better than no change), and oxynitrides, the interface's own dipole and the other properties are unchecked.", "properties": {"barrier for holes": {"bar": "missed, with an error in a change of 0.63 eV, where 0.5 was allowed and predicting no change gives 1.03", "least_change_taken_as_resolved": "0.65 eV"}}, "failed": {"barrier for electrons": "an error in a change of 1.63 eV, against a bar of 0.50 and 1.60 for predicting no change"}}, "known_limit": "Against 12 measured cases on GaN and SiC, ten of this method's conduction edges were within about 0.8 eV, as often high as low. MgO's was about 3 eV too low, and that of an oxide of Al and Ti 1.5 eV too high. So a change in the barrier for electrons between insulators was no better than predicting none.", "caveats": ["By our own rule, a cell is partly crystallised if its cations' strongest Bragg peak is over half a perfect crystal's. Glassy ones have 0.15 to 0.4 of it, and some lie between.", "The hybrid's gaps of these glasses can miss those of real films by about 2 eV either way. Silica's is 9.9 eV against a measured 8.9 (Afanas'ev and Stesmans, 2000), and MgO's barriers on GaN are 2.3 eV for holes and 0.1 for electrons, against a measured 1.2 and 2.8 (Supardan and colleagues, 2019)."], "quench_ps": 14.1, "partly_crystallised": false, "density_g_cm3": 3.553, "optical_permittivity_zz": 2.912, "gap_ev": {"r2scan": 3.527, "hse06": 4.655, "dielectric_dependent_pbe0": 6.368, "dielectric_dependent_pbe0_with_vibrations": 6.234}, "cations": {"Al": {"anions_around": 4.523, "median_bond_angstrom": 1.802}, "Sn": {"anions_around": 5.4, "median_bond_angstrom": 2.056}}, "largest_force_left_ev_angstrom": 0.041, "structure_from_learned_potential": {"lattice_angstrom": [[11.23, 0.0, 0.0], [0.0, 11.23, 0.0], [0.0, 0.0, 11.23]], "sites_fractional": [["O", 0.2069, 0.2599, 0.2558], ["O", 0.2224, 0.6315, 0.5806], ["O", 0.7053, 0.7161, 0.3238], ["O", 0.1419, 0.1603, 0.769], ["Al", 0.4267, 0.183, 0.9919], ["O", 0.3517, 0.5097, 0.8402], ["Al", 0.8206, 0.1852, 0.629], ["O", 0.4904, 0.0591, 0.9328], ["Al", 0.5776, 0.6809, 0.2402], ["O", 0.136, 0.4482, 0.7358], ["O", 0.727, 0.2908, 0.5423], ["O", 0.7861, 0.6975, 0.9779], ["Al", 0.7383, 0.7162, 0.4742], ["O", 0.0162, 0.7706, 0.6125], ["Al", 0.7162, 0.7766, 0.8586], ["O", 0.8439, 0.5003, 0.6611], ["Al", 0.2703, 0.573, 0.7202], ["Al", 0.4362, 0.7441, 0.0536], ["Al", 0.1771, 0.7847, 0.6327], ["Al", 0.3311, 0.8882, 0.2481], ["Al", 0.2175, 0.0239, 0.762], ["Sn", 0.8514, 0.4255, 0.5038], ["Al", 0.9693, 0.1784, 0.4251], ["Al", 0.3104, 0.3962, 0.9329], ["O", 0.2822, 0.6736, 0.029], ["Al", 0.3821, 0.2123, 0.7168], ["Al", 0.7772, 0.003, 0.8168], ["O", 0.7407, 0.283, 0.205], ["Al", 0.1843, 0.5783, 0.4456], ["O", 0.538, 0.2754, 0.0592], ["O", 0.4574, 0.9298, 0.3312], ["Al", 0.1506, 0.2483, 0.0911], ["O", 0.5343, 0.8305, 0.5641], ["O", 0.9324, 0.0325, 0.8208], ["O", 0.2932, 0.152, 0.0679], ["O", 0.868, 0.6218, 0.4364], ["Al", 0.7068, 0.5575, 0.6957], ["Al", 0.5033, 0.5612, 0.8141], ["O", 0.5178, 0.219, 0.6421], ["O", 0.999, 0.8007, 0.9008], ["O", 0.1706, 0.34, 0.9593], ["O", 0.1208, 0.9164, 0.718], ["Al", 0.0595, 0.417, 0.8737], ["Al", 0.8064, 0.297, 0.8981], ["O", 0.8329, 0.8911, 0.1127], ["O", 0.9534, 0.1263, 0.2728], ["O", 0.567, 0.1913, 0.3294], ["O", 0.6796, 0.5759, 0.1633], ["O", 0.3023, 0.3059, 0.6225], ["O", 0.9891, 0.8579, 0.3328], ["O", 0.1223, 0.4298, 0.4566], ["Al", 0.739, 0.9858, 0.5196], ["Al", 0.5028, 0.4332, 0.0929], ["O", 0.386, 0.271, 0.8659], ["O", 0.5115, 0.3644, 0.457], ["O", 0.0856, 0.6796, 0.3855], ["O", 0.962, 0.2899, 0.8701], ["O", 0.7381, 0.0494, 0.6722], ["O", 0.2721, 0.8654, 0.5347], ["Sn", 0.8772, 0.9727, 0.265], ["O", 0.3677, 0.8962, 0.0927], ["Al", 0.2334, 0.1352, 0.3563], ["Al", 0.708, 0.5588, 0.0093], ["Sn", 0.4192, 0.9585, 0.5275], ["O", 0.8163, 0.8454, 0.762], ["Al", 0.5827, 0.0341, 0.3155], ["O", 0.0825, 0.1132, 0.0256], ["O", 0.7531, 0.2603, 0.7569], ["Al", 0.6316, 0.3359, 0.3231], ["O", 0.9955, 0.6889, 0.1408], ["O", 0.7258, 0.9735, 0.3515], ["O", 0.8654, 0.0909, 0.5028], ["O", 0.5244, 0.4262, 0.2461], ["O", 0.8171, 0.8419, 0.5121], ["O", 0.2994, 0.5059, 0.3464], ["O", 0.6449, 0.6528, 0.8034], ["Sn", 0.171, 0.7763, 0.9413], ["O", 0.3628, 0.1242, 0.4484], ["Al", 0.5035, 0.68, 0.5548], ["Al", 0.6731, 0.9145, 0.0786], ["Al", 0.4111, 0.9321, 0.9368], ["Al", 0.0269, 0.1455, 0.8794], ["O", 0.1215, 0.1704, 0.4657], ["O", 0.1207, 0.8721, 0.0969], ["O", 0.4946, 0.6313, 0.4016], ["Al", 0.2028, 0.0132, 0.0803], ["Al", 0.4536, 0.4827, 0.3753], ["O", 0.2516, 0.9529, 0.9082], ["Al", 0.7851, 0.5753, 0.2861], ["O", 0.0282, 0.5391, 0.9604], ["O", 0.7641, 0.1659, 0.9746], ["Al", 0.6699, 0.1913, 0.0955], ["O", 0.5809, 0.7977, 0.1249], ["O", 0.6329, 0.0461, 0.1546], ["O", 0.355, 0.0538, 0.6956], ["Al", 0.0946, 0.7676, 0.2431], ["Al", 0.5004, 0.2052, 0.4788], ["O", 0.7257, 0.4562, 0.3757], ["Al", 0.6333, 0.3149, 0.6708], ["O", 0.9267, 0.3239, 0.3752], ["O", 0.5966, 0.4504, 0.7326], ["Al", 0.0146, 0.5211, 0.1135], ["O", 0.5518, 0.5303, 0.9725], ["O", 0.7758, 0.4318, 0.9611], ["Sn", 0.1321, 0.3061, 0.6117], ["O", 0.2121, 0.7127, 0.7801], ["Al", 0.8908, 0.3315, 0.2201], ["O", 0.2544, 0.7481, 0.253], ["O", 0.4295, 0.6153, 0.6755], ["O", 0.1491, 0.5165, 0.1975], ["Al", 0.9151, 0.7709, 0.0344], ["O", 0.2286, 0.0119, 0.2537], ["O", 0.6876, 0.92, 0.9221], ["Al", 0.9732, 0.865, 0.7492], ["Al", 0.2892, 0.5924, 0.171], ["O", 0.4426, 0.636, 0.1714], ["O", 0.4628, 0.7895, 0.9066], ["O", 0.3479, 0.4395, 0.0795], ["Al", 0.9647, 0.7558, 0.4649], ["O", 0.6555, 0.6309, 0.5696], ["O", 0.9554, 0.2795, 0.5971], ["O", 0.0196, 0.3345, 0.1323], ["O", 0.8919, 0.4927, 0.2085], ["O", 0.5794, 0.0491, 0.4927], ["Al", 0.1754, 0.4022, 0.3061]]}, "structure_after_r2scan": {"lattice_angstrom": [[11.532, -0.012, 0.231], [-0.012, 10.93, -0.127], [0.231, -0.127, 11.117]], "sites_fractional": [["O", 0.2058, 0.2553, 0.2526], ["O", 0.2256, 0.6307, 0.5802], ["O", 0.7035, 0.7154, 0.3193], ["O", 0.1439, 0.1637, 0.7673], ["Al", 0.4303, 0.1734, 0.9858], ["O", 0.3506, 0.5116, 0.8386], ["Al", 0.8188, 0.1903, 0.6237], ["O", 0.491, 0.0432, 0.9246], ["Al", 0.5736, 0.6787, 0.2439], ["O", 0.1345, 0.4491, 0.7346], ["O", 0.7267, 0.2967, 0.5411], ["O", 0.7921, 0.6993, 0.984], ["Al", 0.7377, 0.718, 0.4693], ["O", 0.0178, 0.7759, 0.6155], ["Al", 0.7377, 0.7798, 0.86], ["O", 0.8378, 0.5095, 0.6595], ["Al", 0.2748, 0.5696, 0.716], ["Al", 0.4413, 0.7227, 0.0494], ["Al", 0.1752, 0.7848, 0.6369], ["Al", 0.3352, 0.8825, 0.2434], ["Al", 0.2238, 0.0239, 0.7696], ["Sn", 0.8424, 0.4386, 0.4972], ["Al", 0.9715, 0.188, 0.4307], ["Al", 0.3157, 0.3968, 0.9352], ["O", 0.284, 0.657, 0.0349], ["Al", 0.3803, 0.2189, 0.7135], ["Al", 0.7787, 0.0198, 0.8274], ["O", 0.7446, 0.2757, 0.1968], ["Al", 0.1802, 0.5826, 0.4458], ["O", 0.5417, 0.2697, 0.0507], ["O", 0.4574, 0.9247, 0.3279], ["Al", 0.1578, 0.2447, 0.0887], ["O", 0.5359, 0.8374, 0.5638], ["O", 0.9342, 0.0385, 0.8212], ["O", 0.2953, 0.148, 0.0626], ["O", 0.865, 0.6235, 0.4319], ["Al", 0.7009, 0.5628, 0.6977], ["Al", 0.4928, 0.5926, 0.8207], ["O", 0.5157, 0.2271, 0.6417], ["O", 0.9974, 0.8011, 0.9093], ["O", 0.1765, 0.3409, 0.9571], ["O", 0.1247, 0.9188, 0.7261], ["Al", 0.0702, 0.4185, 0.8772], ["Al", 0.8091, 0.3024, 0.892], ["O", 0.8321, 0.8955, 0.1244], ["O", 0.948, 0.1405, 0.2684], ["O", 0.5669, 0.1926, 0.3278], ["O", 0.672, 0.5676, 0.1602], ["O", 0.2994, 0.311, 0.6224], ["O", 0.9894, 0.8689, 0.3387], ["O", 0.1249, 0.4281, 0.4608], ["Al", 0.7277, 0.9877, 0.5229], ["Al", 0.5015, 0.4306, 0.0919], ["O", 0.3891, 0.2678, 0.866], ["O", 0.5069, 0.3716, 0.4596], ["O", 0.0809, 0.6832, 0.3913], ["O", 0.964, 0.2975, 0.8768], ["O", 0.7397, 0.0544, 0.6754], ["O", 0.2741, 0.8631, 0.5373], ["Sn", 0.8728, 0.9813, 0.2809], ["O", 0.377, 0.8787, 0.0876], ["Al", 0.2367, 0.1314, 0.3529], ["Al", 0.6975, 0.5672, 0.003], ["Sn", 0.4161, 0.9596, 0.5265], ["O", 0.8272, 0.8519, 0.76], ["Al", 0.5801, 0.0322, 0.3151], ["O", 0.0884, 0.109, 0.0212], ["O", 0.7535, 0.272, 0.7532], ["Al", 0.6314, 0.3372, 0.3164], ["O", 0.9921, 0.6896, 0.15], ["O", 0.7166, 0.97, 0.3531], ["O", 0.8578, 0.0917, 0.488], ["O", 0.5221, 0.4203, 0.2445], ["O", 0.8146, 0.8454, 0.5114], ["O", 0.2985, 0.5062, 0.3442], ["O", 0.6517, 0.6616, 0.8133], ["Sn", 0.1524, 0.7301, 0.9537], ["O", 0.3615, 0.1274, 0.4437], ["Al", 0.507, 0.6828, 0.5536], ["Al", 0.6774, 0.9057, 0.0836], ["Al", 0.4101, 0.9134, 0.9299], ["Al", 0.0297, 0.1483, 0.8805], ["O", 0.1209, 0.1664, 0.4613], ["O", 0.1272, 0.8611, 0.0974], ["O", 0.4967, 0.6331, 0.4002], ["Al", 0.2072, 0.0037, 0.0669], ["Al", 0.4483, 0.4828, 0.3735], ["O", 0.2609, 0.9529, 0.9087], ["Al", 0.7785, 0.5717, 0.2734], ["O", 0.0552, 0.5526, 0.9682], ["O", 0.762, 0.1592, 0.9567], ["Al", 0.6694, 0.1861, 0.087], ["O", 0.5835, 0.7854, 0.1174], ["O", 0.6305, 0.043, 0.1529], ["O", 0.3543, 0.057, 0.691], ["Al", 0.0952, 0.773, 0.248], ["Al", 0.4961, 0.2108, 0.478], ["O", 0.7208, 0.4576, 0.3711], ["Al", 0.6308, 0.3204, 0.6743], ["O", 0.9292, 0.3346, 0.3756], ["O", 0.5896, 0.4602, 0.7362], ["Al", 0.0181, 0.5168, 0.1236], ["O", 0.5409, 0.5453, 0.9781], ["O", 0.7667, 0.4373, 0.9548], ["Sn", 0.1321, 0.301, 0.6127], ["O", 0.2069, 0.706, 0.784], ["Al", 0.8956, 0.3152, 0.2186], ["O", 0.2504, 0.7459, 0.2595], ["O", 0.4279, 0.6239, 0.6741], ["O", 0.147, 0.5163, 0.2059], ["Al", 0.9139, 0.7745, 0.0457], ["O", 0.2336, 0.0057, 0.2489], ["O", 0.6952, 0.9204, 0.9277], ["Al", 0.9784, 0.8739, 0.7584], ["Al", 0.2889, 0.5899, 0.1824], ["O", 0.439, 0.6334, 0.1814], ["O", 0.4559, 0.7601, 0.8948], ["O", 0.3502, 0.4298, 0.0845], ["Al", 0.9611, 0.7621, 0.4712], ["O", 0.6544, 0.6346, 0.5696], ["O", 0.9579, 0.2702, 0.5932], ["O", 0.026, 0.3347, 0.1294], ["O", 0.8861, 0.4848, 0.1994], ["O", 0.5724, 0.0542, 0.4937], ["Al", 0.1754, 0.3991, 0.3091]]}, "run_times": ["r²SCAN and HSE06 on the channel's crystal in our DFT code (4 atoms): 11 s on 16 vCPUs (Intel Xeon).", "melt and quench of the insulator on the channel with PET-MAD, 10 runs (307 atoms): 1,553 to 4,521 s each on 16 vCPUs (AMD EPYC).", "r²SCAN relaxation of the stack in our DFT code, 10 runs (397 atoms): 429 to 1,533 s each on 16 vCPUs (AMD EPYC, Intel Xeon).", "melt, quench and vibrations of the glass with PET-MAD, on its energy's gradient, 6 runs (125 atoms): 2,498 to 5,514 s each on 4 vCPUs (AMD EPYC, Intel Xeon).", "r²SCAN relaxation of the glass in our DFT code, 6 runs (125 atoms): 71 to 887 s each on 16 vCPUs (AMD EPYC, Intel Xeon).", "levels of the glass in our DFT code, once with HSE06 and twice with dielectric-dependent PBE0, 6 runs (125 atoms): 195 to 324 s each on 16 vCPUs (AMD EPYC)."]}